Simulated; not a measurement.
{"formula": "K4SnO4", "space_group": "P-1", "property": "point defect", "of": {"defect": "C on O's site", "site": ["O", "2i", 0.1324, 0.66, 0.585]}, "method": {"name": "r²SCAN supercell at one k-point, searched from several starting structures in PBEsol, corrected for its size, and set against HSE06's band edges", "program": "VASP 6.6.1, with our DFT code for the band edges and the permittivity, and pydefect 0.10.1 for the correction", "known_error": "Twenty-four acceptors' levels were 0.26 eV from measured ones on average, and mostly too deep; formation energies were 0.5 eV off for Schottky and Frenkel pairs, nearly all in halides, and a like calculation of neutral oxygen vacancies was 0.8 eV off."}, "notes": ["The remaining notes are on the crystal's structure and ground state.", "The gap in r²SCAN is typically 20 to 30% too narrow, by our tests."], "caution": "Some of these results are doubtful; see the notes after them.", "structure": {"cell": {"a": 6.502, "b": 6.516, "c": 9.736, "alpha": 71.77, "beta": 79.76, "gamma": 67.15}, "sites": [["K", "2i", 0.2224, 0.4604, 0.1157], ["K", "2i", 0.2417, 0.2622, 0.5258], ["K", "2i", 0.2573, 0.9129, 0.3314], ["K", "2i", 0.2746, 0.0112, 0.9409], ["Sn", "2i", 0.2785, 0.6549, 0.7467], ["O", "2i", 0.0327, 0.7964, 0.8787], ["O", "2i", 0.1324, 0.66, 0.585], ["O", "2i", 0.4641, 0.3419, 0.8544], ["O", "2i", 0.4679, 0.8468, 0.6921]], "relaxed_in": "r²SCAN", "starting_structure": "a measured one from the Crystallography Open Database"}, "values": {"stable_charges": null, "transition_levels": null, "formation_energy_with_fermi_level_at_valence_band_top_eV": null, "formation_energy_with_fermi_level_in_mid_gap_eV": null}, "ground_state": {"method": "r²SCAN", "program": "our DFT code", "energy_above_hull_meV_per_atom": 0, "magnetic_order": "none"}, "notes_on_the_results": {"notes": ["Charges from +4 to −2 were calculated, in a supercell of 54 atoms whose images lie 10.7 Å apart. There, at one mean-value k-point, away from Γ, VASP relaxed 28 defect structures with PBEsol, and then, with r²SCAN, the best at each charge that the defect held. A relaxation stops, often at its first step in the second functional, once it is predicted to gain under 4 meV more in the first or 8 meV in the second, and that gain is counted. One that runs out of steps may have up to 50 meV left. The size correction (after Kumagai and Oba) uses a static permittivity of 6.7 to 8.1 by axis. Of three sites it is on the one that is lowest at a charge of −2, by 0.26 and 0.44 eV in PBEsol. Its other charges were started only there, and on another site its levels may differ. Of the four sites that O has, only three were calculated.", "The band edges are HSE06's, by our DFT code, 4.0 eV apart. Aligned by the mean electrostatic potential, HSE06's valence-band top lies 0.77 eV below r²SCAN's, and its conduction-band bottom 0.29 eV above r²SCAN's, whose gap is 2.96 eV with the supercell's settings. These values leave out spin–orbit coupling, which hardly changes the ground state's gap. Unless it is said below, a deep level stays put while those edges move, so its depth changes by that edge's shift.", "The defect's levels aren't settled, since at a charge of +4 and +3 the whole cell rearranged.", "The study goes on without counting those runs of the defect, so none of the numbers below is settled. That leaves no calculated state at a charge of +4 and +3, though one there may be stable. It may lie far lower, so any formation energy below may be far too high, and any charge beyond those that were calculated is a guess. As the Fermi level rises through the gap, the defect's charge goes from +2 to +1, then 0. (+2/+1) lies 1.71 eV above the valence-band top and 2.30 eV below the conduction-band bottom. (+1/0) lies 2.95 eV above the valence-band top and 1.05 eV below the conduction-band bottom.", "At a charge of 0, with two unpaired electrons and 65% of the atoms' spin on one C and one O, it has 1 O at 1.28 Å, where O had 1 Sn at 1.96 Å and 3 K at 2.63 to 2.69 Å (of which 3 K are now 4.40 to 5.37 Å away and 1 Sn is now 2.38 Å away), and lies 3.0 Å off the site, and one O atom has moved 1.6 Å off its site. At a charge of +1, with one unpaired electron and 65% of the atoms' spin on one C and one O, it has 1 O at 1.22 Å, where O had 1 Sn at 1.96 Å and 3 K at 2.63 to 2.69 Å (of which 3 K are now 4.43 to 5.32 Å away and 1 Sn is now 2.45 Å away), and lies 2.9 Å off the site, and one O atom has moved 1.6 Å off its site. At a charge of +2, it has 1 O at 1.17 Å, where O had 1 Sn at 1.96 Å and 3 K at 2.63 to 2.69 Å (of which 3 K are now 3.06 to 4.00 Å away and 1 Sn is now 2.67 Å away), and lies 1.6 Å off the site, and one Sn atom has moved 1.3 Å off its site.", "Formation energy, not settled: 3.35 eV with the Fermi level in mid-gap (−0.37 eV at the valence-band top and 4.30 eV at the conduction-band bottom), under the conditions of growth that favour the defect most, with chemical potentials, counted from the elements at 0 K, of −1.10 eV for C and −3.24 eV for O, in equilibrium with solid K₂CO₃ from the Materials Project, solid K₄SnO₃ from the Materials Project and solid K₆Sn₂O₅ (structure by analogy). Where the energy is below zero, the defect would form until it had moved the Fermi level.", "At a charge of +2 the defect can capture an electron from the conduction-band bottom, which frees 2.30 eV. Its luminescence isn't settled, since its levels aren't, so these numbers are only for information. The atoms then move, by 14.7 amu^½ Å in mass-weighted distance, and give 1.63 eV to phonons, so the emission peaks at 0.67 eV. Of that relaxation, 0.38 eV is the correction for the cell's size, mostly for the ions' polarisation beyond it. The motion and its forces are only those within the cell. By the forces that set off that motion, the phonons' mean energy is 80 meV, and so the Huang–Rhys factor is 20. That makes the band 0.85 eV wide at half its height in the cold, and 0.89 eV at 300 K. The two states' parabolas cross 0.07 eV up, which is the classical barrier to capture without light. Any error in HSE06's gap passes into these energies.", "At a charge of +4, +3 and +2 at least one starting structure didn't settle, or rearranged the whole cell, and is left out.", "These further numbers aren't settled. States at a charge of +4 and +3 aren't counted, since the whole cell rearranged. If they are counted, then by r²SCAN's own states, at +4, +3, +2, +1, 0, −1 and −2, (+4/+2) lies 1.32 eV above the valence-band top, and the uncounted state at a charge of +3 misses being stable by 0.65 eV.", "Each charge's spin was chosen at a k-point that splits degenerate levels, and in PBEsol unless another came close there, so a higher one may be the true one. At a charge of 0 and +1 it has moved so far that it is really an interstitial beside a vacancy. Only the nearest neighbours are listed, so longer bonds may be left out."]}, "run_times": {"this_property": ["Our DFT code, r²SCAN single point (18 atoms, 32 k-points): 11 s on 4 vCPUs (AMD EPYC 9R14).", "Our DFT code, HSE06 single point with band energies (18 atoms, 32 k-points, bands at 1 k-point): 6.8 min on 16 vCPUs (AMD EPYC).", "Our DFT code, r²SCAN single point with band energies (18 atoms, 60 k-points, bands at 4 k-points): 9 s on 16 vCPUs (AMD EPYC).", "Our DFT code, r²SCAN DFPT Γ-point phonons, permittivity and Born charges with their ground state (18 atoms, 32 k-points, further k-points of its own for the field's response): 52 s on 16 vCPUs (AMD EPYC).", "pydefect, finite-size charge corrections, 32 runs: 2 to 3 s each on 4 vCPUs, summing to 75 s.", "Its runs, timed or not, include those on the perfect crystal, and any on an element, but not those behind its hull of competing phases."]}}